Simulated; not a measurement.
{"formula": "Ti4Ni4Si7", "space_group": "I4/mmm", "property": "relaxed structure and formation energy", "method": {"name": "r²SCAN", "program": "dft", "known_error": "On alloys and other crystals with few anions or none in our tests, it missed measured formation enthalpies by 0.05 eV per atom and volumes by 1.5% on average. Its competing phases and elements may have used one too. Put on one zero, their energies agreed within 0.13 meV per atom in nine of ten, but about one magnetic run in fifty ended in another state."}, "notes": ["A learned potential took the relaxation's first steps, and DFT finished it. No distortion of lower symmetry was looked for, except any that an order of spins or orbitals brings, so the crystal may be unstable against one.", "The hull is built from a list of measured and predicted phases of these elements, in the same method. Most of those were relaxed by a learned potential and then loosely by DFT, which in a few left the potential's cell as it was.", "In our tests the cohesive energies of 22 transition metals missed by 0.4 eV per atom on average, and a compound carries its elements' errors in proportion.", "The states at the Fermi level are averaged over about 0.1 eV.", "A label such as Ti1 counts that element's sites, in the structure's order.", "The formation energy is relative to ω-Ti (lower in r²SCAN than its usual form), ferromagnetic fcc Ni and diamond Si.", "The TiSi₂ in the mixture lies 23 meV per atom below its usual form, which is in space group Fddd (COD 1532210).", "Our list of phases has no other structure of this formula, so none was compared."], "structure": {"cell": {"a": 12.498, "c": 4.915}, "sites": [["Ti", "8h", 0.3654, 0.3654, 0], ["Ti", "8i", 0.1904, 0, 0], ["Ni", "16k", 0.1486, 0.6486, 0.25], ["Si", "4e", 0, 0, 0.2509], ["Si", "8h", 0.2052, 0.2052, 0], ["Si", "8i", 0.4066, 0, 0], ["Si", "8j", 0.2101, 0.5, 0]], "relaxed_in": "r²SCAN", "before_relaxation": {"source": "a calculated one from the Materials Project", "space_group": "I4/mmm", "cell": {"a": 12.501, "c": 4.915}, "sites": [["Ti", "8h", 0.3652, 0.3652, 0], ["Ti", "8i", 0.1901, 0, 0], ["Ni", "16k", 0.1485, 0.6485, 0.25], ["Si", "4e", 0, 0, 0.2511], ["Si", "8h", 0.2053, 0.2053, 0], ["Si", "8i", 0.4065, 0, 0], ["Si", "8j", 0.21, 0.5, 0]]}}, "values": {"formation_energy_eV_per_atom": -0.719, "energy_above_hull_meV_per_atom": 0, "cohesive_energy_eV_per_atom": 5.39, "band_gap_eV": 0.0, "states_at_fermi_level_per_eV_per_atom": 0.51, "unenhanced_sommerfeld_coefficient_mJ_per_K2_per_mol_of_atoms": 1.19, "density_g_per_cm3": 5.39, "volume_Å3_per_atom": 12.79, "magnetic_order": "none", "dimensions_of_bonding": 3, "is_polar": false, "nearest_neighbours_Å": {"Ni–Si": 2.31, "Si–Si": 2.34, "Ti–Si": 2.57}, "neighbours": {"Ti1 and Ti2": "7 Si at 2.57 to 2.83 Å, 4 Ni at 2.98 to 3.00 Å and 6 Ti at 3.06 to 3.37 Å", "Ni": "6 Si (2 at 2.31, 2 at 2.33 and 2 at 2.36 Å), 2 Ni at 2.46 Å and 4 Ti (2 at 2.98 and 2 at 3.00 Å) [distorted icosahedron]", "Si1": "2 Si at 2.45 and 2.47 Å and 8 Ti at 2.68 Å", "Si2": "4 Ni at 2.31 Å and 5 Ti (2 at 2.57, 2 at 2.76 and 1 at 2.83 Å)", "Si3": "4 Ni at 2.33 Å, 1 Si at 2.34 Å and 1 Ti at 2.70 Å", "Si4": "4 Ni at 2.36 Å and 4 Ti (2 at 2.57 and 2 at 2.75 Å)"}, "lowest_mixture_of_other_formulas": [{"formula": "Ti2Ni3Si4", "space_group": "Cmce", "share_of_atoms": 0.8, "formation_energy_eV_per_atom": -0.706, "structure_is_by_analogy": true}, {"formula": "TiSi", "space_group": "Pnma", "share_of_atoms": 0.133, "formation_energy_eV_per_atom": -0.796, "structure_is_from": "the Materials Project"}, {"formula": "TiSi2", "space_group": "Cmcm", "share_of_atoms": 0.067, "formation_energy_eV_per_atom": -0.547, "structure_is_from": "the Materials Project"}], "energy_above_that_mixture_meV_per_atom": -12}, "notes_on_the_results": {"notes": ["The relaxed crystal is itself among the listed phases, one from the Materials Project, and the Materials Project or the COD lists a sample in its space group.", "No lower state came from starting with parallel or opposed spins."]}, "run_times": {"relaxation_and_ground_state": ["r²SCAN single point, 4 runs (30 atoms): from 16 s (81 k-points, light settings) to 22 s (24 k-points, spin-polarised) on 4 vCPUs (AMD EPYC), summing to 75 s.", "r²SCAN single point, 10 runs: from 10 s (30 atoms, 81 k-points, spin-polarised, light settings) to 78 s (60 atoms, 48 k-points, spin-polarised, light settings) on 16 vCPUs (AMD EPYC), summing to 4.1 min.", "r²SCAN relaxation (30 atoms, 160 k-points, 6 steps): 19 s on 16 vCPUs (AMD EPYC).", "r²SCAN single point with band energies (30 atoms, 160 k-points, bands at 82 k-points): 30 s on 16 vCPUs (AMD EPYC).", "Together these used 83 vCPU-minutes."]}}